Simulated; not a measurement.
{"material": "amorphous Zr₆₂Ni₂₁Cu₁₇", "nominal_atomic_percent": {"Cu": 17.0, "Ni": 21.0, "Zr": 62.0}, "how_its_cells_were_made": "The learned potential PET-MAD-S 1.6 cooled 6 melts of about 100 atoms (starting temperature 1800 to 2100 K) at 14 to 17 K/ps, with its pressure corrected to DFT's, to 45% of their starting temperature, and then to 300 K in a few ps. VASP, in r²SCAN at one k-point, without spin, then relaxed each glass's atoms and volume at 0 K. So fast a quench leaves more disorder than a real glass has, and the composition may really crystallise or unmix.", "cell": "Number 1 of 6. One cell's values scatter about the glass's.", "atoms_in_the_cell": {"Cu": 18, "Ni": 22, "Zr": 65}, "structure": {"method": "A learned potential's quench, relaxed in r²SCAN by VASP.", "cubic_cell_side_angstrom": 12.451, "positions_angstrom": {"Cu": [[10.98, 4.63, 0.96], [2.67, 11.46, 9.19], [11.53, 6.77, 7.7], [8.37, 0.74, 9.73], [4.78, 6.47, 8.67], [4.12, 12.3, 3.7], [2.17, 0.32, 6.91], [3.13, 7.27, 10.41], [6.24, 9.55, 12.32], [6.37, 2.56, 9.72], [9.77, 8.99, 1.43], [5.09, 10.75, 8.84], [8.21, 2.06, 2.78], [8.39, 2.77, 8.16], [2.86, 9.08, 3.33], [0.87, 3.36, 1.11], [10.95, 10.64, 9.44], [3.68, 8.75, 5.57]], "Ni": [[0.83, 9.44, 0.16], [0.24, 12.38, 3.21], [1.97, 3.34, 9.3], [11.98, 6.11, 10.08], [9.91, 5.52, 11.36], [1.99, 6.92, 4.04], [3.43, 0.0, 11.93], [8.23, 7.44, 7.87], [0.61, 0.78, 0.69], [5.15, 4.54, 5.16], [6.33, 4.48, 11.98], [10.48, 2.23, 9.15], [4.49, 9.23, 1.54], [8.41, 10.77, 9.14], [11.04, 9.67, 11.67], [2.21, 1.23, 4.57], [3.83, 3.9, 7.57], [6.22, 5.73, 1.6], [12.42, 0.57, 5.78], [8.72, 11.2, 5.22], [12.25, 3.95, 8.3], [11.16, 7.44, 4.97]], "Zr": [[5.28, 2.2, 12.26], [8.29, 7.21, 12.22], [10.66, 0.42, 11.04], [6.5, 8.65, 9.78], [8.54, 8.61, 4.62], [3.42, 6.12, 6.27], [4.56, 1.98, 5.62], [3.67, 9.93, 11.35], [9.89, 6.69, 2.72], [10.29, 9.03, 7.11], [8.6, 10.51, 11.67], [3.81, 1.39, 8.84], [5.13, 6.99, 12.03], [11.87, 3.43, 11.03], [8.36, 10.99, 2.44], [5.61, 3.05, 2.83], [3.32, 8.81, 8.26], [0.52, 5.67, 2.42], [7.2, 5.63, 4.04], [10.81, 2.77, 6.54], [2.19, 2.1, 11.48], [0.45, 10.81, 7.63], [10.16, 4.04, 3.83], [1.57, 5.42, 11.56], [0.32, 1.2, 8.74], [11.64, 7.29, 0.08], [3.7, 4.61, 1.03], [7.25, 10.16, 7.06], [9.21, 5.86, 6.12], [1.66, 2.93, 6.63], [2.23, 11.1, 1.53], [10.78, 1.92, 1.28], [6.98, 8.2, 2.04], [5.46, 11.78, 1.3], [0.2, 2.53, 3.73], [6.36, 4.36, 7.36], [9.9, 12.3, 7.43], [8.31, 4.29, 1.26], [1.9, 11.07, 4.74], [2.89, 1.65, 2.08], [2.42, 7.75, 0.99], [2.81, 4.18, 3.97], [9.97, 4.95, 8.89], [0.53, 8.53, 9.88], [0.99, 8.28, 6.11], [6.7, 0.74, 7.49], [6.75, 0.2, 4.27], [4.43, 6.79, 3.31], [6.11, 7.52, 6.41], [8.71, 3.06, 11.05], [0.01, 8.69, 2.9], [4.37, 11.41, 6.51], [5.64, 9.86, 4.09], [0.8, 11.48, 11.14], [7.99, 0.88, 0.46], [0.09, 5.32, 5.55], [11.33, 11.25, 1.34], [1.61, 5.84, 8.51], [9.77, 8.13, 9.88], [11.29, 10.6, 4.83], [4.26, 4.34, 10.15], [7.25, 5.68, 9.88], [6.06, 12.19, 10.62], [7.77, 2.78, 5.34], [10.08, 0.81, 4.22]]}}, "density": {"method": "The volume that VASP's r²SCAN gave after the learned potential's quench.", "known_error": "Against 31 measured amorphous metals it was 3% high on average, and its root-mean-square error in a change was 9%.", "g_per_cm3": 7.2}, "resistivity": {"method": "Calculated by the Kubo–Greenwood formula, in r²SCAN without spin, by our plane-wave PAW DFT code, at 500 eV on a shifted 3×3×3 mesh. The formula's delta function is broadened to a half-width of 0.1 eV at 1/e of its height. The conductivity is averaged over the axes. The structure is VASP's relaxed one, with no thermal motion, so the temperature enters only by the Fermi function. Spin–orbit coupling, localisation beyond the cell, and a real sample's impurities, voids and surfaces are left out.", "known_error": "It narrowly missed our bar on 93 measured amorphous metals with under 40% of Mn, Fe and Co. It was about 10% low on average, and the root-mean-square error of the logarithm was 26% (32% among films), against 53% for one constant. By a split made afterwards, the 71 that are based on transition metals give 21% against 28%, with 83% of clearly different pairs in the right order, where our bar is 85%. All ten that measure over 300 µΩ cm came out at 0.4 to 0.7 of that. Only one of the 93 held nitrogen, and none was a boride or phosphide of an early transition metal.", "at_300_k_microohm_cm": 154.0, "at_other_broadenings_microohm_cm": {"0.05 eV": 155.0, "0.2 eV": 153.0, "0.4 eV": 152.0}, "notes_on_the_results": {"cautions": ["Among the checked alloys that were calculated at 100 to 200 µΩ cm, one constant did as well as this method (22%), so a small difference from another such alloy may not be real."]}}, "density_of_states": {"method": "Our sums over the same levels, in r²SCAN without spin, by our plane-wave PAW DFT code, each broadened by exp(−x²/s²) with s = 0.15 eV, and counting both spins.", "known_error": "It wasn't checked against measurements. A measured Sommerfeld coefficient is larger than the bare one, by the electrons' coupling to vibrations and spins.", "at_the_fermi_level_per_ev_and_atom": 0.99}, "run_times": ["r²SCAN ground state and Kubo–Greenwood sums in our DFT code (105 atoms): 528 s on 16 vCPUs (AMD EPYC)."]}